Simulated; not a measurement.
{"reaction": "ZnCp2 → ZnCp + Cp", "what": "Loss of Cp from bis(cyclopentadienyl)zinc as a radical, in the gas", "ligands": {"Cp": "cyclopentadienyl"}, "about": "Each species is calculated as one uncharged molecule in vacuum, in its lowest form found, whatever its form in a real solid, liquid or vapour. Molecules are chosen to fill series, and some have never been made.", "series": ["Loss of Cp from MCp2 as a radical, in the gas", "Loss of X from ZnCpX as a radical, in the gas", "Loss of X from ZnX2 as a radical, in the gas", "Loss of Cp from ZnCpZ as a radical, in the gas"], "method": {"program": "The DFT code, in Gaussian basis sets, with all electrons and scalar relativity (X2C).", "structures": "Shapes, conformers and spins were searched with the learned potential OrbMol-v2. The lowest few of each spin were then relaxed in PBE0-D3(BJ), which also gave the harmonic vibrations. That used x2c-TZVPPall on C and H, and the energies' basis on other atoms.", "energies": "Single points on those structures, each with a search for lower electronic states, in x2c-TZVPPall (quadruple zeta from K on) with added diffuse functions, and with no counterpoise correction. Open shells are unrestricted, and so is a singlet where that lowers it. Each species has the spin that is lowest in ωB97M-V, which is the main method. ωB97M(2) is a double hybrid.", "CCSD(T)": "On restricted Hartree–Fock orbitals, in x2c-TZVPPall, plus MP2's change on going to x2c-QZVPPall with added diffuse functions. Hf to Hg instead have cc-pwCVTZ-PP and cc-pwCVQZ-PP, with core potentials. The valence is correlated, with any shells just under it, and the rest is frozen. It isn't extrapolated to a complete basis.", "thermal_terms": "An ideal gas at 1 bar, of rigid rotors with PBE0-D3(BJ)'s unscaled harmonic vibrations. The entropy of modes under about 100 cm⁻¹ is damped by Grimme's formula. Only one conformer counts, so entropies and free energies of floppy molecules are rough. All the methods share these terms, and the spin–orbit shift.", "charges_and_bond_orders": "Intrinsic charges and spin populations come from the DFT code's own form of intrinsic atomic orbitals, and bond orders are Wiberg–Mayer indices in similar orbitals.", "spin_orbit_coupling": "Only degenerate radicals' first-order lowering is counted, from their PBE0 orbitals, or for a free atom from the DFT code's built-in PBE atom."}, "check_against_measurements": "This reaction counts as unchecked, as the check had too few cases like it. On 36 measured main-group bond enthalpies (nearly all to H, halogens or alkyls, and none of them to Ga or In), ωB97M-V is off by a mean of 10 kJ/mol (3.1%), and passes the marks that were set beforehand.", "check_of_the_search": "Of 139 random reactions that were searched again, with 2.5 times the effort and other random starts, 0 of 263 species and 2 of 32 saddles came out over 4 kJ/mol lower. The largest fall in a barrier was 41 kJ/mol (13%). The reaction enthalpies moved by a mean of 0.1 kJ/mol (0.04%). That leaves out 1 whose repeat hadn't ended.", "products_less_reactants": {"enthalpy_at_298_K_kJ_per_mol": {"ωB97M-V": 247.3, "PBE0-D3(BJ)": 241.8, "r²SCAN-D4": 234.9, "ωB97M(2)": 253.9, "CCSD(T)": 264.4}, "agreement": "The 5 values agree on its sign. They span 29 kJ/mol, or 12% of ωB97M-V's.", "its_parts_kJ_per_mol": {"ωB97M-V electronic energy": 258.9, "spin–orbit shift": 0.0, "PBE0-D3(BJ) zero-point energy": -13.2, "heating to 298 K": 1.5}, "PBE0-D3(BJ)_entropy_at_298_K_J_per_mol_K": 165, "ωB97M-V_Gibbs_energy_at_1_bar_kJ_per_mol": {"298 K": 198, "500 K": 162, "700 K": 126}, "D3(BJ)_dispersion's_part_of_PBE0's_value_kJ_per_mol": 13.5}, "the_broken_bond_in_PBE0-D3(BJ)": {"ligand": "Cp", "binds": "by 1 of its 5 possible donor atoms", "distances_Å": {"Zn–C": [1.977, 2.613, 2.615, 3.292, 3.293]}, "sum_of_those_bonds'_orders": 0.68, "relaxed_force_constant_N_per_m": 182, "ligand's_intrinsic_charge_e": -0.61, "ligand's_Bader_charge_e": -0.45, "electronic_energy_to_part_the_unrelaxed_fragments_kJ_per_mol": 287, "their_relaxation_afterwards_kJ_per_mol": {"the rest": -2, "the ligand": -31}}, "ceilings_on_the_rate": {"method": "A rough ceiling, as no path was searched: the equilibrium constant, times the rate at which the two products would rejoin if every collision of hard spheres 5 Å across did so, and at most kT/h. A barrier to rejoining, a change of spin or the need to line up makes the real rate lower, perhaps by powers of ten. It's the forward rate alone, in the high-pressure limit, so a small molecule at a reactor's pressure can be far slower, and a surface far faster. The rates aren't checked against measurements, and an error of 10 kJ/mol changes one 8-fold at 300 °C. The methods share their entropies, whose error can be tenfold too, and isn't in the spread.", "200 °C": {"log10_of_the_rate_per_s": {"ωB97M-V": -8.6, "PBE0-D3(BJ)": -8.0, "r²SCAN-D4": -7.3, "ωB97M(2)": -9.4, "CCSD(T)": -10.5}, "spread_across_methods_in_powers_of_ten": 3.3, "in_ωB97M-V": {"set_by": "the products' parting", "ΔH_kJ_per_mol": 246, "log10_of_the_prefactor_of_exp(−ΔH/RT)_per_s": 18.5}}, "300 °C": {"log10_of_the_rate_per_s": {"ωB97M-V": -3.8, "PBE0-D3(BJ)": -3.3, "r²SCAN-D4": -2.7, "ωB97M(2)": -4.4, "CCSD(T)": -5.4}, "spread_across_methods_in_powers_of_ten": 2.7, "in_ωB97M-V": {"set_by": "the products' parting", "ΔH_kJ_per_mol": 245, "log10_of_the_prefactor_of_exp(−ΔH/RT)_per_s": 18.5}}, "400 °C": {"log10_of_the_rate_per_s": {"ωB97M-V": -0.5, "PBE0-D3(BJ)": 0.0, "r²SCAN-D4": 0.5, "ωB97M(2)": -1.0, "CCSD(T)": -1.8}, "spread_across_methods_in_powers_of_ten": 2.3, "in_ωB97M-V": {"set_by": "the products' parting", "ΔH_kJ_per_mol": 244, "log10_of_the_prefactor_of_exp(−ΔH/RT)_per_s": 18.5}}}, "species": [{"species": "ZnCp2", "name": "bis(cyclopentadienyl)zinc", "formula": "C10H10Zn", "spin": "singlet", "starts_relaxed": {"by the learned potential": 32, "by DFT, until clearly higher": 2}, "in_PBE0-D3(BJ)": {"bonds_to_the_centre": [{"ligand": "Cp", "count": 1, "binds": "by 1 of its 5 possible donor atoms", "distances_Å": {"Zn–C": [1.977, 2.613, 2.615, 3.292, 3.293]}, "sum_of_those_bonds'_orders": 0.68, "relaxed_force_constant_N_per_m": 182, "ligand's_intrinsic_charge_e": -0.61}, {"ligand": "Cp", "count": 1, "binds": "by 5 of its 5 possible donor atoms", "distances_Å": {"Zn–C": [2.202, 2.23, 2.235, 2.275, 2.278]}, "sum_of_those_bonds'_orders": 0.45, "ligand's_intrinsic_charge_e": -0.85}], "angles_degrees": {"Cp–Zn–Cp": [178]}, "centre's_charge_e": {"intrinsic": 1.47, "Bader": 0.96}, "dipole_moment_D": 1.67, "highest_filled_level_eV": -5.94, "orbital_gap_eV": 5.37, "zero_point_energy_kJ_per_mol": 435.8, "entropy_at_298_K_J_per_mol_K": 433, "strongest_harmonic_infrared_bands_[cm⁻¹,km/mol]": [[412, 36], [764, 151], [810, 195], [857, 84], [1031, 41]], "atoms_Å": "Zn 0.000 0.000 0.000; C 1.562 -0.189 -1.198; C 0.882 -0.847 -2.311; C 1.084 -2.197 -2.200; C 1.918 -2.452 -1.070; C 2.239 -1.262 -0.474; H 2.009 0.796 -1.306; H 0.325 -0.335 -3.082; H 0.664 -2.953 -2.849; H 2.228 -3.431 -0.731; H 2.882 -1.117 0.383; C -1.789 1.276 0.587; C -2.217 -0.027 0.232; C -1.628 -0.946 1.142; C -0.840 -0.203 2.061; C -0.939 1.167 1.716; H -2.066 2.191 0.087; H -2.876 -0.281 -0.584; H -1.765 -2.016 1.142; H -0.268 -0.613 2.879; H -0.453 1.985 2.225"}}, {"species": "ZnCp", "name": "(cyclopentadienyl)zinc", "formula": "C5H5Zn", "spin": "doublet", "⟨S²⟩_in_ωB97M-V": 0.751, "starts_relaxed": {"by the learned potential": 24, "by DFT, until clearly higher": 1}, "in_PBE0-D3(BJ)": {"bonds_to_the_centre": [{"ligand": "Cp", "count": 1, "binds": "by 5 of its 5 possible donor atoms", "distances_Å": {"Zn–C": [2.291, 2.291, 2.292, 2.292, 2.292]}, "sum_of_those_bonds'_orders": 0.44, "ligand's_intrinsic_charge_e": -0.91}], "centre's_charge_e": {"intrinsic": 0.91, "Bader": 0.52}, "centre's_intrinsic_spin_population": 0.9, "dipole_moment_D": 0.23, "highest_filled_level_eV": -5.8, "orbital_gap_eV": 3.09, "zero_point_energy_kJ_per_mol": 217.3, "entropy_at_298_K_J_per_mol_K": 313, "strongest_harmonic_infrared_bands_[cm⁻¹,km/mol]": [[146, 7], [291, 29], [805, 203], [1030, 34], [1152, 5]], "atoms_Å": "Zn 0.000 0.000 0.000; C 1.897 -1.172 -0.529; C 1.621 -1.382 0.845; C 1.721 -0.133 1.508; C 2.059 0.849 0.543; C 2.167 0.207 -0.715; H 1.911 -1.930 -1.296; H 1.388 -2.328 1.308; H 1.577 0.038 2.564; H 2.217 1.899 0.736; H 2.423 0.682 -1.650"}}, {"species": "Cp", "name": "cyclopentadienyl radical", "formula": "C5H5", "smiles": "[CH]1C=CC=C1", "spin": "doublet", "⟨S²⟩_in_ωB97M-V": 0.767}], "run_times": ["search over shapes, conformers and spins, with the learned potential OrbMol-v2, 3 runs (10 to 21 atoms): 20 to 121 s each on 4 vCPUs (AMD EPYC, Intel Xeon).", "PBE0-D3(BJ) relaxations and vibrations, in the DFT code (21 atoms): 369 s on 8 vCPUs (AMD EPYC).", "single points in four functionals, with PBE0's charges and bond orders, in the DFT code (21 atoms): 215 s on 8 vCPUs (AMD EPYC).", "PBE0-D3(BJ) relaxations and vibrations, in the DFT code, 2 runs (10 to 11 atoms): 28 to 157 s each on 4 vCPUs (AMD EPYC).", "single points in four functionals, with PBE0's charges and bond orders, in the DFT code, 2 runs (10 to 11 atoms): 54 to 103 s each on 4 vCPUs (AMD EPYC).", "CCSD(T) in a triple-zeta basis, and MP2 in a quadruple-zeta one, in the DFT code (21 atoms): 32 s on one H200.", "CCSD(T) in a triple-zeta basis, and MP2 in a quadruple-zeta one, in the DFT code (11 atoms): 620 s on 16 vCPUs (Intel Xeon).", "CCSD(T) in a triple-zeta basis, and MP2 in a quadruple-zeta one, in the DFT code (10 atoms): 66 s on 8 vCPUs (AMD EPYC).", "PBE0-D3(BJ) single points of the two unrelaxed fragments, in the DFT code (11 atoms): 10 s on 8 vCPUs (AMD EPYC)."]}